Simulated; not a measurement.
{"material": "amorphous SiO₂/largely crystalline HfO₂ with an oxide layer of 75% Yb and 25% Ta", "family": "dipole layers between amorphous silica and largely crystalline hafnia", "design": {"dopant": "Yb", "codopant": "Ta", "share": 25}, "added_cations_1e14_per_cm2": {"Ta": 1.81, "Yb": 5.44}, "method": "Learned potentials made this structure. NEP89 quenched the two films, and PET-MAD relaxed them, and then, with every mass set to 25 u, melted the middle of the stack at 5000 K, held it at 3200 K for 4.5 ps, cooled it to 1400 K in 9 ps and then to 100 K, and relaxed it. r²SCAN in VASP at 420 eV (PAW, Γ point, dipole correction) then relaxed it for up to 12 steps, towards 0.12 eV/Å. Atoms tagged 0 stayed where the potentials put them, and those tagged 2 moved as one body. A threshold shift is the vacuum step of a blank, which is the same stack with a layer of HfO₂, less this stack's. The learned potential is poor for open 4f shells, so it melted Lu in place of Yb, and only the DFT relaxation tells the two apart. There Yb is trivalent, with its 4f electrons held in the core, so their levels are left out of the gap. Our DFT code has no PAW file of Eu, Gd or Yb with 4f in the core, so VASP calculated these cells. The undoped ones are our DFT code's.", "check_against_measurements": "This method missed its check: for six elements, differences between mean shifts were 0.32 V off, where 0.25 was allowed and predicting no change gives 0.44. That supports a large change's direction, and not its size. The other quantities are unchecked. No measured shift was compared for Yb.", "limits": "There is no silicon channel, gate metal or fixed charge, and the layer was put at the interface by hand. The potentials have no explicit long-range electrostatics. PET-MAD's energies favour large dipoles more than r²SCAN's do, so it probably exaggerates differences between layers. The slab's free faces can set its gap. The melt's height is fixed by an assumed volume for each oxide, which the added thickness mostly repeats.", "note": "This is one small glass. Its step scatters from glass to glass by 0.6 to 1.2 V, depending on the layer, so only the mean of many is a prediction. A state's shares are of its weight inside VASP's PAW spheres, and another division would give other shares.", "zero_of_the_shifts": "The blank only adds HfO₂ to HfO₂, which should shift nothing, yet its vacuum step lies 0.26 ± 0.05 V from that of the stack with no layer, for an unknown cause. So the zero of these shifts is unsure by about that much, and those from the blank were mostly more negative than the measured ones.", "threshold_shift_of_all_cells_V": {"mean": 0.003, "standard_error": 0.075, "cells": 128, "mean_from_the_stack_with_no_layer": 0.268}, "r2SCAN": {"vacuum_step_hafnia_less_silica_eV": -1.194, "slab_gap_eV": 4.237, "highest_filled_state_shares": {"O": 0.93, "Si": 0.0, "Hf": 0.04, "Yb": 0.03, "Ta": 0.01}, "lowest_empty_state_shares": {"O": 0.15, "Si": 0.0, "Hf": 0.48, "Yb": 0.03, "Ta": 0.33}, "threshold_shift_V": -0.22, "largest_force_left_eV_per_angstrom": 0.13, "dopants": {"Ta": {"effective_coordination_number": 4.45, "oxygen_bond_angstrom": 1.907, "share_of_its_oxygens_on_Si": 0.2, "share_of_its_oxygens_on_Hf": 0.6}, "Yb": {"effective_coordination_number": 5.2, "oxygen_bond_angstrom": 2.201, "share_of_its_oxygens_on_Si": 0.28, "share_of_its_oxygens_on_Hf": 0.6}}, "Si_O_Si_bridges": 44, "oxygens_on_one_Si": 8, "O_O_bonds": 0}, "structure_from_the_learned_potentials": {"cell_angstrom": [10.5, 10.5, 29.0], "elements": "O O O O O Si Si O Si Si Si O Si Si O O O Si O Si Si O O Si Si Si O O O O O Si O O O O O O O O Si O O O Si O O O O O O O O Si O O O Si Si O Si Si Si O Si O Si O O O O O Hf O O O Hf O Hf O O O O O O O Hf O O O Hf Hf O O O O Hf O O O O O O Hf Hf O Hf O Hf O O Hf O O Hf Hf O O Hf O Hf O Hf O Hf O Hf O O Hf O Hf O O Hf O O O O O O O Hf Hf O Yb O O Yb O O O O Yb O Yb O O Yb O Ta Ta O O O Yb", "tags": "1010110000001111001011010011000100110011101000010101110010110100101101102112222212121122122122212121111111122221112221122112111222121212212112111111111111111111111111", "positions_angstrom": [[9.722, 7.557, 10.468], [6.463, 9.793, 5.159], [8.483, 6.134, 12.322], [7.145, 3.904, 5.54], [6.084, 5.156, 12.637], [9.402, 0.814, 8.948], [5.062, 9.721, 5.997], [4.737, 3.018, 6.083], [2.286, 0.317, 6.076], [1.471, 7.931, 7.345], [6.609, 5.971, 8.432], [3.157, 4.156, 7.813], [2.029, 5.518, 11.724], [9.599, 6.09, 11.161], [1.243, 8.136, 8.912], [2.828, 6.784, 12.316], [5.326, 6.929, 8.057], [5.747, 4.28, 6.274], [8.742, 0.994, 13.724], [3.699, 2.698, 7.273], [0.353, 8.683, 10.131], [4.808, 3.898, 10.494], [3.79, 0.089, 5.44], [6.235, 4.446, 11.04], [8.681, 3.822, 6.108], [6.807, 9.943, 8.426], [10.079, 10.087, 9.785], [3.1, 9.33, 13.237], [4.597, 8.189, 5.887], [6.177, 4.528, 7.825], [0.676, 4.201, 8.452], [4.082, 2.474, 10.042], [8.748, 3.639, 7.727], [8.982, 10.395, 5.22], [2.38, 4.122, 12.496], [6.69, 5.691, 10.04], [1.889, 9.407, 6.788], [8.011, 6.479, 7.711], [9.734, 2.242, 9.668], [7.752, 0.674, 9.008], [2.149, 4.2, 9.083], [4.516, 2.015, 8.491], [7.238, 3.229, 11.213], [9.978, 0.842, 7.436], [9.97, 1.032, 5.82], [5.452, 10.163, 7.536], [8.366, 7.775, 5.397], [2.48, 2.841, 9.901], [2.732, 6.909, 7.093], [1.424, 8.853, 11.32], [0.962, 0.732, 5.212], [1.622, 1.605, 13.623], [4.278, 1.422, 11.19], [2.856, 8.397, 11.981], [9.45, 2.54, 5.461], [2.49, 1.681, 6.95], [6.369, 7.689, 12.044], [7.912, 9.303, 5.738], [5.704, 8.918, 11.222], [6.437, 9.102, 9.764], [9.066, 6.73, 6.452], [7.035, 6.534, 12.918], [4.341, 6.862, 6.748], [4.889, 5.607, 5.843], [1.828, 3.217, 13.745], [9.337, 5.275, 5.77], [9.719, 3.75, 9.017], [5.961, 10.198, 12.182], [0.046, 7.358, 6.782], [2.31, 5.43, 10.124], [9.328, 4.897, 10.089], [7.828, 9.237, 7.372], [9.576, 9.437, 22.301], [7.319, 9.182, 19.464], [3.841, 0.604, 15.333], [0.189, 0.687, 22.022], [6.907, 7.687, 23.392], [5.756, 2.437, 23.831], [4.316, 2.435, 22.312], [2.948, 9.429, 23.774], [7.43, 1.402, 17.734], [0.504, 5.938, 23.837], [2.025, 6.172, 18.851], [5.756, 5.94, 23.831], [5.645, 2.606, 16.215], [9.785, 0.208, 18.541], [6.908, 4.188, 23.397], [2.947, 5.932, 23.785], [10.38, 8.789, 14.051], [0.189, 4.185, 22.025], [9.573, 2.437, 22.304], [0.11, 5.841, 18.376], [2.911, 0.686, 21.826], [5.436, 4.185, 22.016], [2.948, 2.428, 23.79], [1.737, 9.332, 19.783], [9.575, 5.937, 22.3], [1.691, 1.202, 18.543], [0.504, 2.434, 23.841], [9.697, 5.788, 20.083], [5.713, 5.335, 16.092], [0.417, 3.872, 14.267], [9.091, 10.015, 15.995], [10.371, 2.235, 18.599], [8.089, 4.308, 19.731], [3.893, 2.382, 20.164], [6.259, 7.643, 19.884], [5.438, 7.683, 22.006], [4.319, 5.933, 22.311], [2.914, 7.673, 21.826], [8.195, 2.441, 23.769], [3.104, 7.783, 19.426], [4.226, 6.068, 20.167], [7.19, 6.066, 19.457], [1.656, 7.682, 23.411], [1.654, 4.182, 23.417], [8.164, 4.187, 21.812], [4.736, 7.983, 15.398], [10.459, 0.118, 14.512], [8.164, 0.691, 21.812], [6.905, 0.688, 23.395], [7.721, 7.817, 16.991], [0.869, 9.603, 17.861], [8.195, 9.438, 23.762], [3.125, 0.481, 19.757], [2.848, 8.787, 17.633], [4.351, 9.649, 16.488], [2.912, 4.175, 21.833], [0.505, 9.435, 23.838], [4.321, 9.434, 22.303], [3.728, 3.476, 17.849], [1.656, 0.683, 23.413], [6.313, 10.013, 16.42], [0.192, 7.688, 22.017], [5.532, 2.31, 18.132], [5.756, 9.437, 23.825], [8.196, 5.941, 23.764], [10.104, 5.767, 16.202], [8.166, 7.685, 21.81], [4.373, 9.289, 20.184], [1.168, 3.839, 19.001], [5.434, 0.687, 22.01], [3.05, 4.275, 19.526], [7.954, 9.946, 17.768], [10.457, 7.835, 17.681], [7.272, 1.404, 12.188], [4.129, 8.613, 10.955], [3.063, 3.38, 14.842], [2.6, 1.921, 16.5], [9.287, 4.067, 17.932], [5.184, 7.622, 18.091], [9.34, 2.634, 20.198], [8.145, 3.419, 15.252], [4.012, 0.67, 13.133], [0.302, 2.489, 16.53], [5.196, 3.87, 14.638], [1.274, 0.042, 16.129], [4.277, 0.658, 18.056], [9.298, 7.736, 15.52], [5.935, 1.998, 13.701], [9.786, 3.934, 15.796], [6.054, 7.099, 16.335], [7.293, 6.943, 14.491], [0.455, 5.756, 11.955], [6.4, 3.443, 19.424], [7.247, 1.354, 15.421]]}, "structure_after_r2SCAN": {"cell_angstrom": [10.5, 10.5, 29.0], "elements": "O O O O O Si Si O Si Si Si O Si Si O O O Si O Si Si O O Si Si Si O O O O O Si O O O O O O O O Si O O O Si O O O O O O O O Si O O O Si Si O Si Si Si O Si O Si O O O O O Hf O O O Hf O Hf O O O O O O O Hf O O O Hf Hf O O O O Hf O O O O O O Hf Hf O Hf O Hf O O Hf O O Hf Hf O O Hf O Hf O Hf O Hf O Hf O O Hf O Hf O O Hf O O O O O O O Hf Hf O Yb O O Yb O O O O Yb O Yb O O Yb O Ta Ta O O O Yb", "tags": "1010110000001111001011010011000100110011101000010101110010110100101101102112222212121122122122212121111111122221112221122112111222121212212112111111111111111111111111", "positions_angstrom": [[9.703, 7.61, 10.433], [6.463, 9.793, 5.159], [8.526, 6.128, 12.26], [7.145, 3.904, 5.54], [6.133, 5.14, 12.574], [9.413, 0.829, 8.949], [5.062, 9.721, 5.997], [4.737, 3.018, 6.083], [2.286, 0.317, 6.076], [1.471, 7.931, 7.345], [6.609, 5.971, 8.432], [3.157, 4.156, 7.813], [2.076, 5.57, 11.641], [9.633, 6.13, 11.099], [1.243, 8.152, 8.904], [2.886, 6.802, 12.277], [5.326, 6.929, 8.057], [5.747, 4.28, 6.274], [8.783, 1.046, 13.501], [3.699, 2.698, 7.273], [0.363, 8.71, 10.12], [4.811, 3.912, 10.487], [3.79, 0.089, 5.44], [6.256, 4.445, 10.988], [8.681, 3.822, 6.108], [6.807, 9.943, 8.426], [10.102, 10.124, 9.792], [3.158, 9.34, 13.186], [4.597, 8.189, 5.887], [6.177, 4.528, 7.825], [0.676, 4.201, 8.452], [4.084, 2.497, 10.02], [8.748, 3.639, 7.727], [8.982, 10.395, 5.22], [2.428, 4.146, 12.338], [6.695, 5.714, 10.029], [1.889, 9.407, 6.788], [8.011, 6.479, 7.711], [9.733, 2.258, 9.67], [7.756, 0.674, 9.03], [2.15, 4.22, 9.069], [4.516, 2.015, 8.491], [7.29, 3.252, 11.077], [9.978, 0.842, 7.436], [9.97, 1.032, 5.82], [5.452, 10.163, 7.536], [8.366, 7.775, 5.397], [2.482, 2.864, 9.894], [2.732, 6.909, 7.093], [1.452, 8.86, 11.29], [0.962, 0.732, 5.212], [1.619, 1.618, 13.418], [4.331, 1.405, 11.11], [2.886, 8.411, 11.94], [9.45, 2.54, 5.461], [2.49, 1.681, 6.95], [6.372, 7.659, 11.983], [7.912, 9.303, 5.738], [5.716, 8.892, 11.177], [6.467, 9.07, 9.736], [9.066, 6.73, 6.452], [7.078, 6.52, 12.832], [4.341, 6.862, 6.748], [4.889, 5.607, 5.843], [1.857, 3.224, 13.555], [9.337, 5.275, 5.77], [9.718, 3.763, 9.011], [5.994, 10.171, 12.127], [0.046, 7.358, 6.782], [2.354, 5.491, 10.041], [9.336, 4.94, 10.042], [7.828, 9.237, 7.372], [9.643, 9.506, 21.954], [7.386, 9.275, 19.229], [3.897, 0.61, 15.165], [0.256, 0.756, 21.675], [6.975, 7.756, 23.046], [5.824, 2.506, 23.485], [4.384, 2.504, 21.965], [3.015, 9.498, 23.427], [7.489, 1.457, 17.521], [0.571, 6.007, 23.491], [2.102, 6.227, 18.566], [5.824, 6.01, 23.485], [5.695, 2.606, 16.002], [9.863, 0.243, 18.286], [6.976, 4.257, 23.051], [3.014, 6.001, 23.439], [10.429, 8.874, 13.836], [0.257, 4.255, 21.678], [9.641, 2.507, 21.957], [0.203, 5.873, 18.068], [2.978, 0.755, 21.48], [5.504, 4.254, 21.669], [3.015, 2.497, 23.444], [1.829, 9.383, 19.47], [9.642, 6.007, 21.954], [1.742, 1.268, 18.282], [0.572, 2.504, 23.494], [9.776, 5.85, 19.756], [5.752, 5.35, 15.914], [0.456, 3.91, 14.042], [9.14, 10.1, 15.767], [10.425, 2.267, 18.289], [8.163, 4.386, 19.403], [4.005, 2.438, 19.839], [6.357, 7.718, 19.607], [5.505, 7.753, 21.659], [4.387, 6.002, 21.964], [2.981, 7.742, 21.479], [8.263, 2.51, 23.423], [3.2, 7.827, 19.115], [4.304, 6.126, 19.844], [7.264, 6.144, 19.129], [1.724, 7.752, 23.064], [1.722, 4.251, 23.07], [8.232, 4.256, 21.466], [4.885, 8.016, 15.159], [10.511, 0.194, 14.303], [8.231, 0.76, 21.466], [6.972, 0.757, 23.048], [7.808, 7.89, 16.794], [0.944, 9.638, 17.598], [8.263, 9.507, 23.415], [3.188, 0.534, 19.449], [2.899, 8.813, 17.33], [4.451, 9.649, 16.278], [2.979, 4.244, 21.486], [0.573, 9.504, 23.492], [4.388, 9.503, 21.957], [3.784, 3.511, 17.568], [1.724, 0.752, 23.066], [6.393, 10.073, 16.204], [0.26, 7.757, 21.67], [5.59, 2.352, 17.913], [5.824, 9.506, 23.478], [8.264, 6.01, 23.418], [10.149, 5.817, 15.935], [8.234, 7.754, 21.463], [4.437, 9.355, 19.873], [1.233, 3.903, 18.637], [5.502, 0.756, 21.663], [3.108, 4.353, 19.199], [8.027, 10.018, 17.539], [10.544, 7.882, 17.379], [7.31, 1.391, 11.977], [4.142, 8.623, 10.886], [3.105, 3.357, 14.635], [2.672, 1.932, 16.279], [9.332, 4.124, 17.636], [5.237, 7.745, 17.846], [9.413, 2.709, 19.878], [8.121, 3.488, 14.98], [4.118, 0.656, 13.03], [0.263, 2.484, 16.237], [5.257, 3.867, 14.465], [1.32, 0.104, 15.896], [4.337, 0.692, 17.788], [9.387, 7.812, 15.322], [5.996, 2.006, 13.506], [9.773, 3.983, 15.537], [6.157, 7.11, 16.14], [7.377, 6.94, 14.381], [0.507, 5.829, 11.864], [6.463, 3.571, 19.1], [7.305, 1.377, 15.206]]}, "run_times": ["melt and quench of 2 cells with the learned potential PET-MAD, 64 runs (166 atoms): 2,061 to 5,567 s each on 4 vCPUs (AMD EPYC, Intel Xeon).", "r²SCAN relaxation in VASP, 128 runs (166 atoms): 935 to 7,889 s each on 16 vCPUs (AMD EPYC, Intel Xeon).", "HSE06 single point in VASP, 4 runs (166 atoms): 1,552 to 1,945 s each on 16 vCPUs (AMD EPYC)."]}